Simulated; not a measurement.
{"formula": "KHgRu2O8", "space_group": "P-1", "property": "band gap", "method": {"name": "HSE06, without phonons or spin–orbit coupling", "program": "dft", "known_error": "In our one test on a magnet of a 4d or 5d metal HSE06's gap was about 2 eV wider than the measured one, and in 44 magnetic insulators of 3d metals it missed by 0.7 eV on average."}, "notes": ["Whether the gap is direct is judged in the zone of the magnetic cell, which is twice as large as the crystal's primitive cell and folds its bands.", "Spin–orbit coupling, which is left out, may change this gap.", "An atomic sphere holds only a third to three quarters of a 4d or 5d ion's spin.", "The remaining notes are on the crystal's structure and ground state.", "The magnetic orders were compared without spin–orbit coupling, which is strong on Ru, and can change which is lowest.", "r²SCAN can choose the wrong magnetic order, or give one to a crystal that really has none."], "caution": "Some of these results are doubtful; see the notes after them.", "structure": {"cell": {"a": 5.78, "b": 5.972, "c": 6.701, "alpha": 66.39, "beta": 82.69, "gamma": 62.31}, "sites": [["K", "1a", 0, 0, 0], ["Hg", "1f", 0.5, 0, 0.5], ["Ru", "2i", 0.1852, 0.5602, 0.7036], ["O", "2i", 0.1327, 0.3116, 0.2164], ["O", "2i", 0.1483, 0.6973, 0.4205], ["O", "2i", 0.3576, 0.2086, 0.7777], ["O", "2i", 0.3587, 0.7043, 0.7622]], "relaxed_in": "r²SCAN", "starting_structure": "a calculated one from the Alexandria database"}, "values": {"band_gap_eV": 0.38, "gap_type": "indirect", "least_direct_gap_eV": 0.62, "band_gap_with_spin_orbit_eV": null, "sizes_of_the_largest_moments_within_atomic_spheres_μB": {"Ru": 0.55, "O": 0.22}}, "ground_state": {"method": "r²SCAN", "program": "dft", "energy_above_hull_meV_per_atom": 90, "band_gap_eV": 0.14, "band_gap_with_spin_orbit_eV": 0.14, "magnetic_order": "antiferromagnetic"}, "notes_on_the_results": {"notes": ["HSE06 can hold up moments and open a false gap in a compound of a 4d or 5d metal that is really a metal, as many ruthenates and molybdates are.", "HSE06 with spin–orbit coupling isn't set up here for magnets. The change that the coupling makes in r²SCAN would leave a gap of 0.38 eV, but what it does to this partly filled shell there needn't hold in HSE06.", "The remaining notes are on the crystal's structure and ground state.", "The crystal's relaxation began in space group C2/m with 12 atoms in the primitive cell, and didn't keep that symmetry."]}, "run_times": {"this_property": ["HSE06 single point with band energies, 4 runs (24 atoms, 18 k-points, spin-polarised): from 42 s (bands at 8 k-points) to 99 s (bands at 15 k-points) on 16 vCPUs, summing to 5.1 min.", "PBEsol+U single point, 4 runs (24 atoms, 8 k-points, spin-polarised): 13 to 42 s each on 4 vCPUs (Intel Xeon), summing to 92 s.", "PBEsol+U search for the lowest filling of the orbitals (24 atoms, 8 k-points, spin-polarised, light settings): 92 s on 4 vCPUs (Intel Xeon).", "Together these used 94 vCPU-minutes."]}}